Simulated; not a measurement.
{"material": "amorphous Si₉₅Y₅ oxynitride with 70% N", "nominal_atomic_percent": {"N": 41.58, "O": 17.82, "Si": 38.57, "Y": 2.03}, "how_its_cells_were_made": "The learned potential PET-MAD-S 1.6 cooled 6 melts of about 101 atoms (starting temperature 3700 to 4200 K) at 81 to 93 K/ps, with its pressure corrected to DFT's, to 45% of their starting temperature, and then to 300 K in a few ps. VASP, in r²SCAN+rVV10 without spin, then relaxed each glass's atoms and volume at 0 K. Springs kept the hot anions from pairing. So fast a quench leaves more disorder than a real glass has, and the composition may really crystallise or unmix.", "cell": "Number 5 of 5. One cell's values scatter about the glass's.", "atoms_in_the_cell": {"N": 42, "O": 18, "Si": 39, "Y": 2}, "structure": {"method": "A learned potential's quench, last relaxed in r²SCAN+rVV10 by our DFT code.", "cubic_cell_side_angstrom": 10.535, "positions_angstrom": {"N": [[6.71, 0.07, 1.29], [3.36, 0.93, 2.93], [4.39, 6.55, 9.31], [8.78, 4.1, 6.43], [3.62, 6.97, 2.71], [8.62, 4.81, 3.76], [5.35, 8.72, 10.17], [2.14, 8.28, 4.18], [7.19, 1.44, 6.64], [1.52, 7.49, 9.32], [4.3, 0.65, 9.95], [1.89, 0.28, 5.69], [9.87, 1.48, 10.52], [8.55, 9.74, 3.37], [9.6, 0.91, 8.09], [4.62, 7.12, 5.4], [1.27, 5.03, 0.02], [5.6, 4.53, 10.3], [3.48, 8.95, 8.1], [9.83, 6.47, 0.11], [10.02, 3.81, 1.65], [2.87, 1.31, 8.01], [3.36, 3.65, 9.5], [1.52, 10.19, 9.69], [7.82, 5.29, 8.89], [9.97, 9.19, 10.48], [3.52, 4.38, 1.65], [8.44, 9.41, 6.54], [6.11, 8.11, 7.43], [0.3, 1.1, 2.66], [7.67, 7.91, 1.23], [0.55, 6.21, 2.69], [4.47, 1.38, 5.6], [6.85, 10.51, 8.88], [9.6, 7.07, 5.11], [3.5, 4.88, 4.67], [0.71, 5.14, 5.27], [9.45, 1.27, 5.19], [1.05, 8.16, 6.65], [10.39, 5.93, 7.85], [6.11, 1.04, 3.85], [1.76, 2.42, 1.07]], "O": [[4.67, 4.81, 7.29], [8.21, 8.1, 9.02], [6.5, 3.45, 4.97], [1.64, 3.12, 3.66], [8.03, 2.28, 2.53], [7.61, 4.38, 1.08], [6.87, 5.85, 5.86], [4.65, 9.38, 4.07], [2.23, 3.01, 6.14], [7.62, 2.57, 9.36], [5.63, 2.47, 1.52], [2.7, 6.33, 7.09], [7.12, 8.1, 4.75], [9.96, 3.53, 8.61], [5.58, 5.07, 2.6], [1.65, 8.35, 1.39], [10.41, 9.48, 4.64], [5.37, 2.45, 8.3]], "Si": [[10.38, 0.09, 9.61], [8.83, 7.87, 10.51], [3.04, 10.41, 8.93], [3.96, 5.31, 3.04], [2.04, 4.07, 4.87], [4.46, 0.5, 4.04], [6.11, 1.91, 5.33], [2.42, 3.84, 0.4], [5.78, 10.31, 10.29], [3.83, 8.01, 4.17], [1.35, 9.29, 5.38], [1.84, 7.44, 2.72], [3.93, 5.74, 6.16], [9.84, 0.34, 3.83], [4.47, 4.93, 8.96], [0.26, 6.63, 6.32], [0.09, 2.21, 1.32], [6.68, 1.53, 8.22], [2.25, 7.79, 7.81], [6.24, 7.35, 5.88], [8.5, 3.84, 2.36], [10.08, 5.77, 4.08], [8.69, 0.55, 6.51], [7.43, 9.04, 7.96], [2.0, 1.76, 2.7], [4.86, 8.04, 8.69], [7.67, 4.57, 5.27], [0.09, 5.38, 1.21], [9.25, 2.21, 9.17], [9.04, 4.85, 7.89], [7.24, 4.32, 10.01], [0.52, 6.14, 9.44], [2.92, 1.4, 6.31], [7.68, 9.38, 1.99], [5.17, 3.99, 1.34], [6.62, 1.47, 2.33], [3.96, 2.11, 9.04], [8.7, 8.62, 4.92], [1.1, 8.7, 10.45]], "Y": [[5.49, 6.92, 0.79], [0.01, 2.73, 6.41]]}}, "density": {"method": "The volume that VASP's r²SCAN+rVV10 gave after the learned potential's quench.", "known_error": "It was 4% from the measured density (root mean square) in 45 oxide glasses and dense films.", "g_per_cm3": 3.05}, "thermal_conductivity": {"method": "Calculated by the harmonic theory of Allen and Feldman, in r²SCAN+rVV10 without spin, by our plane-wave PAW DFT code. That relaxed the cell's atoms again at its volume, to 0.003 eV/Å, and found its force constants by perturbation theory, at 500 eV and Γ. They were interpolated to 4×4×4 wavevectors, with the long-ranged forces of the Born charges. A mode's diffusivity sums its couplings to the others by the heat flux, and we gave that sum's delta function a Gaussian's standard deviation of 1.7 meV, which is four spacings of the lower half of the modes. The modes have Bose–Einstein statistics, and the structure is frozen at every temperature. Anharmonicity, the long free paths of sound waves, any electrons' heat and a film's interfaces are left out.", "known_error": "It usually reads low, and it failed its check on films. For about 55 bulk oxide glasses at room temperature, it gave a median 0.8 of the measured value, and 0.65 to 1.1 for eight in ten. About a quarter of those were measured as diffusivities, which we multiplied by our own heat capacities. For 19 oxide and nitride films the median was 0.8 too, but that range was 0.5 to 1.6, and it predicted the changes between one laboratory's films no better than assuming none. In–Zn and In–Ga–Zn oxides read 0.45 to 0.75, and no oxide of Hf or Zr could be checked. Other temperatures are nearly unchecked, and the cold values can be much lower still, as Si₃N₄'s was at 100 K.", "cautions": ["Some of these results are doubtful; see the notes after them."], "at_300_k_w_per_m_k": 1.25, "along_x_y_and_z_at_300_k_w_per_m_k": [1.24, 1.25, 1.26], "by_temperature_w_per_m_k": {"100 K": 0.466, "150 K": 0.752, "200 K": 0.969, "250 K": 1.13, "300 K": 1.25, "400 K": 1.41, "500 K": 1.51, "600 K": 1.58}, "notes_on_the_results": {"cautions": ["In this cell, halving or doubling the Gaussian changes the value at 100 K by 12%."]}}, "dielectric_response": {"method": "Perturbation theory in r²SCAN+rVV10 by our DFT code, on a shifted 2×2×2 mesh, with the ions' part from the harmonic modes at Γ. One soft mode can dominate that part in a cell.", "known_error": "These weren't themselves checked against measurements. In 356 oxide cells both constants were a median 2% above those of a method in VASP, whose static constant erred by about 25% against measured oxides. That one was 1.6 to 1.8 times too high for five of nine films with much La or Zr, and only 0.4 to 0.6 of the four highest measured constants, those of Nb₂O₅, SrTa₂O₆, LaLuO₃ and a bismuth borate.", "electronic_dielectric_constant": 3.64, "static_dielectric_constant": 7.88, "mean_born_charges_e": {"N": -2.34, "O": -2.03, "Si": 3.28, "Y": 3.54}}, "notes_on_the_results": {"remarks": ["One melt gave no relaxation. The relaxation stalled."]}, "run_times": ["r²SCAN+rVV10 relaxation, perturbation theory with a field and Allen–Feldman sums in our DFT code (101 atoms): 316 s on 16 vCPUs (AMD EPYC)."]}